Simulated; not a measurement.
{"formula": "TaIrGe", "space_group": "F-43m", "property": "second-order optical susceptibility", "method": {"name": "r²SCAN perturbation theory to third order, for the electrons at low frequency with the ions held", "program": "The DFT code, with our own scripts for the figures over directions", "known_error": "In our tests on CdTe, ZnGeP₂, GaAs and ZnO, whose gaps in r²SCAN are under 1.5 eV, the largest entries were 1.2, 1.2, 1.35 and 3.2 times those measured with infrared light (ZnO's by Zu et al., arXiv:2304.14532), and a smaller entry was far rougher."}, "notes": ["The response has local fields but no excitons, and keeps r²SCAN's own gap, which is about 1.2 eV on its k-mesh, though a mesh can miss the band edges.", "d is half of χ⁽²⁾, in Voigt's notation with x, y and z along a, b and c. Symmetry, and Kleinman's at low frequency, gives the entries that aren't listed, and all change sign in the inverted crystal.", "A powder's d is Kurtz and Perry's root mean square over orientations, which ignores phase matching. The largest d is a size, without its sign.", "A direction in square brackets is a lattice vector's.", "The values leave out spin–orbit coupling.", "The remaining notes are on the crystal's structure and ground state.", "In an intermetallic compound, boride, carbide or silicide of a transition metal, the gap in r²SCAN can be too wide as well as too narrow."], "values": {"powder_d_pm_per_V": 22.0, "largest_d_with_pump_and_harmonic_polarised_alike_pm_per_V": 30.1, "light_polarised_for_that_d": "along [111]", "d_pm_per_V": {"d14": 26.1}, "refractive_index": 4.056, "miller_ratio_pm_per_V": 0.006}, "structure": {"cell": {"a": 5.984}, "sites": [["Ta", "4a", 0, 0, 0], ["Ir", "4c", 0.25, 0.25, 0.25], ["Ge", "4b", 0.5, 0.5, 0.5]], "relaxed_in": "r²SCAN", "starting_structure": "a calculated one from the Alexandria database"}, "ground_state": {"method": "r²SCAN", "program": "dft", "energy_above_hull_meV_per_atom": 0, "magnetic_order": "none"}, "notes_on_the_results": {"notes": ["Miller's ratio is the powder's d over the cube of the mean linear susceptibility. The run bounds its own numerical error at 0.41 pm/V in an entry of d."]}, "run_times": {"this_property": ["r²SCAN DFPT Raman tensors and χ⁽²⁾ with their ground state (3 atoms, 6×6×6 k-mesh, 9×9×9 k-mesh for the density and further k-points of its own for the field's response): 21 s on 16 vCPUs (Intel Xeon)."]}}